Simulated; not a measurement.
{"formula": "RbNd2CuSeS3", "space_group": "Cmcm", "property": "refractive index and optical absorption", "method": {"name": "r²SCAN+rVV10 by independent particles, moved to HSE06's gap, without excitons, local fields, phonons or spin–orbit coupling", "program": "our DFT code", "known_error": "We have no test with 4f electrons held in the core, and in our tests on 54 other crystals with direct gaps over 1.2 eV, it missed the refractive index measured below the gap by 3% on average."}, "notes": ["The 4f electrons of Nd are held in the core, so every transition from or to them is missing, and the real crystal can absorb light below these onsets.", "The onsets share the error of HSE06's gap. In our tests on 80 compounds of Cu or Ag, HSE06 missed the measured gap by 0.35 eV on average, and was usually too narrow.", "Coordinates of k are in the reciprocal axes of the conventional cell.", "The remaining notes are on the crystal's structure and ground state.", "Nd is calculated as trivalent, with its 4f electrons held in the core, so their moment and levels are left out. Its PAW file is pslibrary's, regenerated with an added f projector that was set by agreement with VASP.", "r²SCAN+rVV10 puts Cu's and Ag's filled d levels too high, so such a compound's gap is typically 0.6 to 1.1 eV too narrow, and can close."], "caution": "Some of these results are doubtful; see the notes after them.", "values": {"refractive_index_at_long_wavelengths": 2.44, "electronic_permittivity": 5.94, "refractive_index_at_589_nm": 2.62, "refractive_index_at_589_nm_by_polarisation": {"along a": 2.6, "along b": 2.49, "along c": 2.75}, "birefringence_at_long_wavelengths": 0.168, "birefringence_at_589_nm": 0.259, "abbe_number": null, "onset_of_direct_absorption_at_1_per_μm_eV": 1.95, "onset_above_band_gap_eV": 0.39, "onset_of_direct_absorption_at_10_per_μm_eV": 3.33, "direct_absorption_at_589_nm_per_μm": 1.1, "efficiency_of_an_ideal_solar_cell_0.5_μm_thick_by_direct_absorption_percent": 13.5}, "structure": {"cell": {"a": 4.104, "b": 14.148, "c": 14.092}, "sites": [["Rb", "4c", 0, 0.1151, 0.25], ["Nd", "8f", 0, 0.3658, 0.0576], ["Cu", "4c", 0, 0.8342, 0.25], ["Se", "4c", 0, 0.4329, 0.25], ["S", "4a", 0, 0, 0], ["S", "8f", 0, 0.2585, 0.6133]], "relaxed_in": "r²SCAN+rVV10", "starting_structure": "a calculated one from the Open Quantum Materials Database"}, "ground_state": {"method": "r²SCAN+rVV10", "program": "our DFT code", "energy_above_hull_meV_per_atom": 3, "magnetic_order_without_4f_moments": "none"}, "notes_on_the_results": {"notes": ["Every transition is moved up by 0.71 eV, which makes the least direct gap 1.69 eV, as in HSE06. The band gap in HSE06 is 1.56 eV, and without phonons nothing is absorbed between the two.", "The transition across r²SCAN+rVV10's least direct gap, at the zone-boundary point k = (0, 1, 0), is forbidden or nearly so: its Kane energy 2|p|²/m is under 0.01 eV. The first transition at that point whose mean Kane energy is 1 eV or more lies 1.92 eV higher.", "Some polarisation reaches 1 per μm at 1.88 eV, but from 2.60 to 2.88 eV none does, and only at 3.04 eV do they all. By axis, it is first reached at 3.01 eV along a, 1.88 eV along b and 2.14 eV along c. In between, the strongest absorption falls back to 0.73 per μm, at 2.83 eV.", "Up to 9 eV, the mean ε₂, smoothed by 0.1 eV, has peaks of 0.27 at 2.2 eV, 8.2 at 3.9 eV and 6.8 at 8.0 eV.", "Light of 589 nm lies above the direct gap, so the index there is the real part of a complex one, which we haven't tested and which can change fast with the wavelength. The mean index rises by 0.0928 from 656 to 486 nm, for an Abbe number of 17.4, which doesn't count, since the crystal absorbs at or near those wavelengths.", "Sunlight (AM1.5G) offers 26.8 mA/cm² above the band gap of 1.56 eV, of which a film 500 nm thick on a mirror, with no reflection at its front, absorbs 11.8 by direct transitions. With only the radiative loss of a perfect absorber with that gap, a film's efficiency would be 13.5%.", "A weaker band lies below the main absorption, and the onset at 1 per μm may be either's."]}, "run_times": {"this_property": ["Our DFT code, HSE06 single point with band energies (16 atoms, 40 k-points, bands at 2 k-points): 86 s on 32 vCPUs (AMD EPYC).", "Our DFT code, r²SCAN+rVV10 single point with independent-particle optics (16 atoms, 80 k-points, 40-point k-mesh for the optics, 179 bands, k·p interpolation between the k-points): 75 s on 4 vCPUs (AMD EPYC).", "Our DFT code, r²SCAN+rVV10 single point with independent-particle optics (16 atoms, 80 k-points, 1 k-point for the optics, 45 empty bands): 37 s on 4 vCPUs (AMD EPYC).", "Together these used 53 vCPU-minutes."]}}